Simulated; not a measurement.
{"formula": "RaTiTeO6", "space_group": "P-31c", "property": "refractive index and optical absorption", "method": {"name": "r²SCAN by independent particles, moved to HSE06's gap, without excitons, local fields, phonons or spin–orbit coupling", "program": "dft", "known_error": "In our tests on 54 crystals with direct gaps over 1.2 eV, it missed the refractive index measured below the gap by 3% on average, while Abbe numbers were about a quarter too high, and absorption near the edge was often only half the measured."}, "notes": ["If p, d or f levels of Te form a band edge, spin–orbit coupling mixes them, which can brighten a weak or forbidden transition, though not one that parity forbids, and can shrink the spread between polarisations.", "The onsets share the error of HSE06's gap. In our tests on 35 oxides of early transition metals to which it gave over 4 eV, HSE06's gap was always wider than the measured one, mostly an edge of absorption, by 1.0 eV on average.", "The remaining notes are on the crystal's structure and ground state.", "Nearly all the compounds of Ra from which the hull is built are copies of like elements' compounds, so a missing competing phase is likelier than usual.", "The gap in r²SCAN is typically 20 to 30% too narrow, by our tests."], "caution": "Some of these results are doubtful; see the notes after them.", "values": {"refractive_index_at_long_wavelengths": 1.9, "electronic_permittivity": 3.6, "refractive_index_at_589_nm": 1.94, "refractive_index_at_589_nm_by_polarisation": {"across c": 1.96, "along c": 1.88}, "birefringence_at_long_wavelengths": 0.071, "birefringence_at_589_nm": 0.081, "abbe_number": 31, "onset_of_direct_absorption_at_1_per_μm_eV": 4.8, "onset_above_band_gap_eV": 0.75, "onset_of_direct_absorption_at_10_per_μm_eV": 5.15, "direct_absorption_at_589_nm_per_μm": 0, "efficiency_of_an_ideal_solar_cell_0.5_μm_thick_by_direct_absorption_percent": 0.0}, "structure": {"cell": {"a": 5.249, "c": 11.852}, "sites": [["Ra", "2b", 0, 0, 0], ["Ti", "2c", "1/3", "2/3", 0.25], ["Te", "2d", "2/3", "1/3", 0.25], ["O", "12i", 0.0057, 0.3975, 0.6572]], "relaxed_in": "r²SCAN", "starting_structure": "a guess, made by putting other elements into another crystal's structure, with its cell estimated from like compounds, by learned potentials and a fit to DFT's volumes"}, "ground_state": {"method": "r²SCAN", "program": "dft", "energy_above_hull_meV_per_atom": 0, "magnetic_order": "none"}, "notes_on_the_results": {"notes": ["Every transition is moved up by 1.18 eV, which makes the least direct gap 4.06 eV, as in HSE06. That is also its band gap.", "The transition across r²SCAN's least direct gap, at Γ, is weak: its Kane energy 2|p|²/m is 0.11 eV, as a mean over polarisations (0.00 across c and 0.33 along c). That is summed over the 2 transitions within about 0.03 eV of the lowest. The first transition at that point whose mean Kane energy is 1 eV or more lies 1.16 eV higher.", "Direct absorption that is under 1 per μm, but can still matter in a thick piece, begins at the least direct gap of 4.06 eV.", "Some polarisation reaches 1 per μm at 4.78 eV, and at 4.87 eV all of them do, a spread of 0.09 eV. By axis, it is first reached at 4.78 eV across c and 4.87 eV along c.", "Up to 11 eV, the mean ε₂, smoothed by 0.1 eV, has peaks of 3.5 at 5.9 eV, 5.0 at 8.2 eV and 3.9 at 9.5 eV.", "Spin–orbit coupling, which is left out, narrows the least direct gap by 0.07 eV, and may move the onsets by as much."]}, "run_times": {"this_property": ["HSE06 single point with band energies (18 atoms, 48 k-points, bands at 2 k-points): 35 s on 32 vCPUs (Intel Xeon).", "r²SCAN single point with independent-particle optics, 2 runs (18 atoms, 75 k-points): 32 s (1 k-point for the optics, 50 empty bands) and 6.8 min (79 empty bands, k·p interpolation between the k-points) on 4 vCPUs (Intel Xeon).", "Together these used 48 vCPU-minutes."]}}